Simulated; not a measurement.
{"material": "amorphous SiO₂/largely crystalline HfO₂ with an oxide layer of 75% Ho and 25% Ba", "family": "dipole layers between amorphous silica and largely crystalline hafnia", "design": {"dopant": "Ba", "codopant": "Ho", "share": 75}, "added_cations_1e14_per_cm2": {"Ba": 1.81, "Ho": 5.44}, "method": "Learned potentials made this structure. NEP89 quenched the two films, and PET-MAD relaxed them, and then, with every mass set to 25 u, melted the middle of the stack at 5000 K, held it at 3200 K for 4.5 ps, cooled it to 1400 K in 9 ps and then to 100 K, and relaxed it. r²SCAN in our DFT code at 500 eV (PAW, Γ point, dipole correction) then relaxed it for up to 12 steps, towards 0.12 eV/Å. Atoms tagged 0 stayed where the potentials put them, and those tagged 2 moved as one body. The undoped stacks' and crystalline oxides' values were calculated beforehand in our DFT code, with the same PAW files. A threshold shift is the vacuum step of a blank, which is the same stack with a layer of HfO₂, less this stack's. The learned potential is poor for open 4f shells, so it melted Y in place of Ho, and only the DFT relaxation tells the two apart. There Ho is trivalent, with its 4f electrons held in the core, so their levels are left out of the gap.", "check_against_measurements": "This method missed its check: for six elements, differences between mean shifts were 0.32 V off, where 0.25 was allowed and predicting no change gives 0.44. That supports a large change's direction, and not its size. The other quantities are unchecked. No measured shift was compared for Ba. No measured shift was compared for Ho.", "limits": "There is no silicon channel, gate metal or fixed charge, and the layer was put at the interface by hand. The potentials have no explicit long-range electrostatics. PET-MAD's energies favour large dipoles more than r²SCAN's do, so it probably exaggerates differences between layers. The slab's free faces can set its gap. The melt's height is fixed by an assumed volume for each oxide, which the added thickness mostly repeats.", "note": "This is one small glass. Its step scatters from glass to glass by 0.6 to 1.2 V, depending on the layer, so only the mean of many is a prediction. A state's shares are as our DFT code divides it among the atoms, and another division would give other shares.", "caution": "Some of these results are doubtful; see the notes after them.", "zero_of_the_shifts": "The blank only adds HfO₂ to HfO₂, which should shift nothing, yet its vacuum step lies 0.26 ± 0.05 V from that of the stack with no layer, for an unknown cause. So the zero of these shifts is unsure by about that much, and those from the blank were mostly more negative than the measured ones.", "threshold_shift_of_all_cells_V": {"mean": -0.553, "standard_error": 0.078, "cells": 128, "mean_from_the_stack_with_no_layer": -0.289}, "r2SCAN": {"vacuum_step_hafnia_less_silica_eV": -0.133, "slab_gap_eV": 4.107, "highest_filled_state_shares": {"O": 0.95, "Si": 0.0, "Hf": 0.04, "Ho": 0.0, "Ba": 0.0}, "lowest_empty_state_shares": {"O": 0.65, "Si": 0.17, "Hf": 0.11, "Ho": 0.03, "Ba": 0.03}, "threshold_shift_V": -1.692, "largest_force_left_eV_per_angstrom": 0.08, "dopants": {"Ba": {"effective_coordination_number": 5.51, "oxygen_bond_angstrom": 2.793, "share_of_its_oxygens_on_Si": 0.64, "share_of_its_oxygens_on_Hf": 0.43}, "Ho": {"effective_coordination_number": 4.96, "oxygen_bond_angstrom": 2.249, "share_of_its_oxygens_on_Si": 0.41, "share_of_its_oxygens_on_Hf": 0.67}}, "Si_O_Si_bridges": 42, "oxygens_on_one_Si": 12, "O_O_bonds": 0}, "structure_from_the_learned_potentials": {"cell_angstrom": [10.5, 10.5, 29.0], "elements": "O Si O O O O O O Si Si O O O Si O O O Si O O Si O O O Si Si O Si Si Si Si O O O O O O Si Si O Si O Si O O O O O Si Si O O O Si O O O Si O O Si O Si O O Si Si O O O O O Hf O O O Hf O O O O O O O O O Hf O Hf O O O O O O O Hf O O O O O Hf O Hf O O O Hf O Hf Hf Hf O O O Hf O Hf Hf O O O Hf Hf O Hf O Hf O O Hf O O O Hf O Hf Hf Hf O Hf O O O O O Ho O O O Ho O Ba Ho O Ba Ho O Ho Ho O O", "tags": "1100001100011111010100011011000110001000100101011100010010010101011010002121112222112222121221221112211112122222121211112112212221221111121221111111111111111111111", "positions_angstrom": [[2.709, 3.765, 14.19], [0.681, 1.328, 9.16], [7.84, 9.416, 5.581], [8.157, 5.403, 7.37], [1.144, 0.239, 5.828], [3.814, 4.537, 5.568], [6.667, 8.969, 10.402], [6.583, 0.951, 9.719], [5.002, 1.686, 6.103], [2.759, 5.348, 6.531], [5.724, 2.92, 5.357], [4.37, 1.889, 13.17], [4.32, 9.846, 9.63], [4.478, 0.246, 13.084], [9.028, 2.931, 11.872], [2.659, 7.192, 13.04], [7.448, 3.324, 8.879], [10.044, 3.781, 10.943], [1.737, 1.59, 7.95], [3.205, 10.281, 12.138], [8.158, 5.497, 5.743], [0.932, 2.723, 5.63], [3.029, 6.828, 5.949], [9.306, 4.775, 9.815], [9.866, 9.124, 11.796], [9.995, 9.21, 8.633], [10.078, 8.728, 10.188], [3.125, 2.972, 12.899], [6.322, 9.556, 6.147], [4.019, 7.942, 6.565], [8.679, 4.283, 8.42], [4.972, 5.657, 10.027], [0.499, 4.72, 11.809], [1.177, 5.092, 6.43], [6.14, 9.698, 7.765], [0.122, 8.522, 5.585], [1.851, 1.974, 12.496], [4.744, 5.787, 8.427], [5.435, 4.437, 5.812], [9.903, 0.354, 8.683], [6.97, 2.169, 16.024], [5.652, 0.36, 5.487], [0.051, 3.935, 6.208], [5.73, 1.188, 16.047], [9.838, 3.474, 7.602], [5.042, 3.071, 9.861], [8.956, 8.503, 7.621], [1.607, 0.445, 10.196], [1.792, 0.518, 11.789], [6.17, 2.337, 8.98], [4.578, 7.365, 8.002], [5.369, 8.294, 5.733], [9.338, 4.465, 5.254], [6.996, 9.347, 11.956], [8.583, 6.984, 5.342], [2.973, 9.179, 6.474], [0.286, 2.636, 9.989], [1.333, 9.26, 6.431], [5.412, 1.902, 7.648], [3.539, 4.003, 11.709], [9.041, 8.372, 5.999], [5.979, 0.146, 12.368], [1.845, 1.586, 6.33], [6.932, 8.269, 13.089], [5.596, 4.886, 7.374], [4.97, 4.25, 10.968], [5.858, 9.974, 9.353], [3.397, 1.702, 5.92], [9.902, 7.787, 12.636], [3.217, 5.222, 8.114], [0.969, 8.95, 7.988], [6.674, 5.241, 5.113], [6.36, 7.77, 23.46], [1.584, 8.189, 18.641], [10.317, 6.031, 23.834], [9.719, 7.677, 17.768], [3.693, 7.656, 14.672], [3.796, 2.465, 20.222], [2.259, 9.527, 23.881], [5.064, 9.519, 23.83], [2.577, 4.272, 22.057], [10.358, 4.283, 21.871], [3.826, 0.585, 18.164], [6.154, 2.466, 19.333], [2.259, 6.022, 23.875], [7.833, 0.773, 22.07], [6.359, 0.77, 23.457], [7.505, 9.524, 23.887], [10.495, 4.31, 19.8], [10.364, 0.774, 21.874], [4.628, 7.541, 18.109], [10.309, 2.535, 23.825], [2.583, 0.772, 22.066], [6.472, 5.066, 18.842], [5.114, 7.764, 21.872], [7.836, 7.777, 22.076], [2.704, 6.508, 18.648], [1.4, 5.735, 17.304], [7.722, 2.19, 14.572], [5.106, 4.269, 21.864], [2.253, 2.526, 23.876], [8.114, 1.769, 17.228], [5.028, 0.829, 19.742], [9.202, 9.274, 20.071], [0.727, 8.771, 16.71], [10.366, 7.788, 21.881], [2.637, 8.657, 16.011], [7.83, 4.278, 22.064], [3.697, 6.021, 22.347], [7.5, 2.524, 23.876], [8.948, 6.027, 22.36], [1.109, 4.276, 23.454], [9.856, 5.866, 16.524], [5.112, 0.766, 21.869], [9.681, 9.785, 15.838], [5.062, 6.015, 23.826], [5.382, 8.134, 19.826], [0.612, 0.13, 17.792], [10.345, 7.656, 19.766], [2.327, 4.387, 16.085], [5.058, 2.522, 23.823], [7.164, 9.274, 16.739], [1.953, 2.47, 16.584], [1.115, 7.777, 23.464], [1.11, 0.776, 23.459], [6.371, 9.799, 19.252], [3.699, 9.523, 22.353], [7.505, 6.02, 23.885], [8.943, 2.527, 22.351], [1.298, 5.941, 19.961], [10.315, 9.535, 23.845], [3.694, 2.523, 22.346], [4.085, 6.091, 20.222], [3.743, 4.632, 17.99], [4.019, 9.438, 20.273], [4.829, 4.186, 19.652], [1.222, 2.865, 19.357], [6.355, 4.271, 23.452], [7.746, 3.451, 18.504], [8.952, 9.527, 22.365], [2.584, 7.775, 22.069], [1.975, 1.46, 18.249], [8.909, 2.939, 20.088], [9.198, 6.061, 20.249], [6.164, 4.125, 11.996], [5.562, 7.659, 15.417], [3.702, 5.84, 15.597], [7.999, 8.234, 15.048], [0.12, 7.321, 15.306], [6.652, 3.686, 16.569], [0.399, 4.646, 15.205], [7.142, 2.301, 12.486], [0.548, 10.15, 12.368], [10.316, 1.792, 14.923], [5.781, 5.823, 16.672], [9.469, 4.458, 17.978], [2.898, 8.101, 10.385], [5.064, 9.738, 16.581], [7.974, 6.214, 15.949], [8.597, 10.136, 18.034], [0.733, 6.185, 13.354], [8.504, 10.042, 11.963], [4.381, 9.784, 14.342]]}, "structure_after_r2SCAN": {"cell_angstrom": [10.5, 10.5, 29.0], "elements": "O Si O O O O O O Si Si O O O Si O O O Si O O Si O O O Si Si O Si Si Si Si O O O O O O Si Si O Si O Si O O O O O Si Si O O O Si O O O Si O O Si O Si O O Si Si O O O O O Hf O O O Hf O O O O O O O O O Hf O Hf O O O O O O O Hf O O O O O Hf O Hf O O O Hf O Hf Hf Hf O O O Hf O Hf Hf O O O Hf Hf O Hf O Hf O O Hf O O O Hf O Hf Hf Hf O Hf O O O O O Ho O O O Ho O Ba Ho O Ba Ho O Ho Ho O O", "tags": "1100001100011111010100011011000110001000100101011100010010010101011010002121112222112222121221221112211112122222121211112112212221221111121221111111111111111111111", "positions_angstrom": [[2.629, 3.752, 14.124], [0.672, 1.329, 9.155], [7.84, 9.416, 5.581], [8.157, 5.403, 7.37], [1.144, 0.239, 5.828], [3.814, 4.537, 5.568], [6.613, 8.964, 10.374], [6.584, 0.942, 9.704], [5.002, 1.686, 6.103], [2.759, 5.348, 6.531], [5.724, 2.92, 5.357], [4.315, 1.901, 13.095], [4.279, 9.873, 9.575], [4.438, 0.261, 13.035], [8.958, 2.912, 11.796], [2.542, 7.211, 12.919], [7.448, 3.324, 8.879], [10.014, 3.768, 10.927], [1.737, 1.59, 7.95], [3.179, 10.277, 12.077], [8.158, 5.497, 5.743], [0.932, 2.723, 5.63], [3.029, 6.828, 5.949], [9.308, 4.788, 9.801], [9.822, 9.103, 11.766], [9.995, 9.21, 8.633], [10.066, 8.714, 10.164], [3.054, 2.97, 12.838], [6.322, 9.556, 6.147], [4.019, 7.942, 6.565], [8.679, 4.283, 8.42], [4.963, 5.646, 10.018], [0.464, 4.684, 11.808], [1.177, 5.092, 6.43], [6.14, 9.698, 7.765], [0.122, 8.522, 5.585], [1.793, 1.957, 12.44], [4.744, 5.787, 8.427], [5.435, 4.437, 5.812], [9.903, 0.354, 8.683], [6.814, 2.184, 15.889], [5.652, 0.36, 5.487], [0.051, 3.935, 6.208], [5.609, 1.164, 15.878], [9.838, 3.474, 7.602], [5.065, 3.054, 9.886], [8.956, 8.503, 7.621], [1.576, 0.418, 10.172], [1.752, 0.492, 11.765], [6.175, 2.332, 8.98], [4.578, 7.365, 8.002], [5.369, 8.294, 5.733], [9.338, 4.465, 5.254], [6.953, 9.351, 11.92], [8.583, 6.984, 5.342], [2.973, 9.179, 6.474], [0.277, 2.639, 9.97], [1.333, 9.26, 6.431], [5.412, 1.902, 7.648], [3.478, 3.996, 11.644], [9.041, 8.372, 5.999], [5.944, 0.157, 12.331], [1.845, 1.586, 6.33], [6.859, 8.265, 13.033], [5.596, 4.886, 7.374], [4.938, 4.254, 10.97], [5.821, 9.982, 9.34], [3.397, 1.702, 5.92], [9.82, 7.738, 12.54], [3.217, 5.222, 8.114], [0.969, 8.95, 7.988], [6.674, 5.241, 5.113], [6.133, 7.804, 23.283], [1.392, 8.255, 18.51], [10.09, 6.065, 23.657], [9.552, 7.688, 17.605], [3.592, 7.674, 14.553], [3.564, 2.483, 20.009], [2.031, 9.561, 23.704], [4.836, 9.552, 23.653], [2.35, 4.306, 21.88], [10.13, 4.317, 21.694], [3.681, 0.596, 17.974], [5.957, 2.519, 19.197], [2.032, 6.055, 23.698], [7.606, 0.807, 21.892], [6.132, 0.804, 23.28], [7.278, 9.557, 23.71], [10.303, 4.332, 19.648], [10.137, 0.808, 21.697], [4.447, 7.594, 17.943], [10.082, 2.568, 23.648], [2.356, 0.806, 21.889], [6.265, 5.099, 18.67], [4.887, 7.798, 21.695], [7.608, 7.811, 21.899], [2.518, 6.589, 18.482], [1.26, 5.861, 17.09], [7.617, 2.217, 14.462], [4.879, 4.303, 21.687], [2.026, 2.56, 23.699], [7.942, 1.797, 17.104], [4.848, 0.864, 19.573], [8.999, 9.303, 19.881], [0.546, 8.784, 16.563], [10.138, 7.822, 21.704], [2.448, 8.624, 15.845], [7.602, 4.312, 21.887], [3.47, 6.055, 22.17], [7.273, 2.557, 23.698], [8.72, 6.061, 22.183], [0.882, 4.309, 23.277], [9.685, 5.871, 16.385], [4.885, 0.8, 21.692], [9.493, 9.814, 15.718], [4.835, 6.048, 23.649], [5.183, 8.178, 19.67], [0.471, 0.174, 17.602], [10.144, 7.682, 19.608], [2.211, 4.42, 15.995], [4.831, 2.556, 23.646], [7.037, 9.261, 16.644], [1.807, 2.505, 16.483], [0.888, 7.811, 23.287], [0.883, 0.81, 23.282], [6.166, 9.84, 19.076], [3.472, 9.556, 22.176], [7.278, 6.054, 23.708], [8.716, 2.561, 22.174], [1.097, 5.965, 19.757], [10.088, 9.569, 23.668], [3.466, 2.557, 22.169], [3.884, 6.133, 20.047], [3.541, 4.669, 17.82], [3.814, 9.476, 20.094], [4.624, 4.218, 19.49], [1.003, 2.876, 19.2], [6.128, 4.305, 23.275], [7.55, 3.49, 18.362], [8.724, 9.561, 22.188], [2.357, 7.809, 21.892], [1.837, 1.482, 18.131], [8.691, 2.981, 19.936], [8.99, 6.091, 20.072], [6.103, 4.162, 12.03], [5.447, 7.683, 15.318], [3.585, 5.859, 15.436], [7.878, 8.211, 14.992], [-0.139, 7.355, 15.148], [6.446, 3.69, 16.418], [0.274, 4.671, 15.08], [7.07, 2.32, 12.417], [0.516, 10.112, 12.339], [10.213, 1.802, 14.882], [5.622, 5.842, 16.536], [9.302, 4.466, 17.822], [2.846, 8.103, 10.37], [4.964, 9.726, 16.498], [7.792, 6.194, 15.849], [8.458, 10.183, 17.877], [0.636, 6.196, 13.307], [8.468, 10.027, 11.91], [4.297, 9.794, 14.279]]}, "notes_on_the_results": {"known_limit": "Where our DFT code holds a lanthanide's 4f shell in the core, it uses pslibrary's PAW files with an added f projector. That projector was set by agreement with VASP, so a repeat in VASP isn't wholly independent. "}, "run_times": ["melt and quench of 2 cells with the learned potential PET-MAD, 64 runs (163 atoms): 2,783 to 5,676 s each on 4 vCPUs (AMD EPYC, Intel Xeon).", "r²SCAN relaxation in our DFT code, 128 runs (163 atoms): 131 to 1,271 s each on 16 vCPUs (AMD EPYC, Intel Xeon).", "HSE06 single point in our DFT code, 4 runs (163 atoms): 660 to 1,453 s each on 16 vCPUs (Intel Xeon)."]}